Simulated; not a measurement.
{"formula": "MgF2", "space_group": "P4_2/mnm", "property": "a dopant's or impurity's charge states, levels and formation energy", "of": {"defect": "Sb on Mg's site"}, "series": ["Guests on Mg's site in MgF2 (P4_2/mnm)", "Sb on Mg's site in different crystals"], "results": {"r²SCAN": {"method": {"name": "r²SCAN supercell at one k-point, searched from several starting structures in PBEsol, corrected for its size, and set against HSE06's band edges, with the energies of the states that are stable or nearly so from a larger supercell of 192 atoms", "program": "VASP 6.6.1 for the supercells and the alignment of the band edges, and our DFT code for the host's permittivities, gap in HSE06 and competing phases, with our own scripts for the search, the relaxations and the size correction", "known_error": "As it's run here, against 16 measured levels of s and p elements on a site (12 in Si or Ge), this method was 0.09 eV off on average, or 7% of the gap (34% at worst), where guessing mid-gap is 31% off. That passed our mark. It gave no value for 2 more. The tests of the method as it's run here weren't blind: the calculation, and our rules for which values count, were refined after results on those cases had been seen, though nothing was fitted to them. Formation energies were checked only for 8 interstitial 3d metals in Si, and were 0.43 eV (16%) from measured ones on average, and mostly too low.", "formation_energies": "They are VASP's, all raised by 0.09 eV, which is our DFT code's difference from it on single points at a charge of +1, each with its own elements. That is because VASP's PAW files here are lighter. At a charge of +3 the shifted energy still lies about 0.25 eV above our DFT code's."}, "values": {"host_band_gap_in_HSE06_eV": 9.47, "stable_charges": [3, 2, 1, 0, -1, -2, -3], "transition_levels": [{"charges": "+3/+2", "above_valence_band_eV": 1.83, "below_conduction_band_eV": 7.64}, {"charges": "+2/+1", "above_valence_band_eV": 2.08, "below_conduction_band_eV": 7.38}, {"charges": "+1/0", "above_valence_band_eV": 6.72, "below_conduction_band_eV": 2.74}, {"charges": "0/-1", "above_valence_band_eV": 7.9, "below_conduction_band_eV": 1.57}, {"charges": "-1/-2", "above_valence_band_eV": 8.56, "below_conduction_band_eV": 0.91}, {"charges": "-2/-3", "above_valence_band_eV": 9.01, "below_conduction_band_eV": 0.46}], "formation_energy_with_fermi_level_at_valence_band_top_eV": {"+3": -7.05, "+2": -5.22, "+1": -3.14, "0": 3.58, "-1": 11.48, "-2": 20.04, "-3": 29.05, "-4": 38.76, "-5": 48.85}, "formation_energy_with_fermi_level_in_mid_gap_eV": 1.59, "growth_for_these_energies": {"favours_the_defect": "most", "chemical_potentials_from_elements_at_0_K_eV": {"Sb": 0.0, "Mg": -4.9}, "in_equilibrium_with": ["elemental Sb", "solid SbF₃ from the Materials Project"]}, "unpaired_electrons": {"+3": 0, "+2": 1, "+1": 0, "0": 1, "-1": 0, "-2": 1, "-3": 0}}, "bader_charges": {"method": "Bader's partition of r²SCAN's density in our DFT code, on VASP's structures and spins, in units of e. They are usually much smaller than formal charges.", "by_the_cell's_charge": {"+3": {"guest": 3.45, "atom_that_it_replaces": 1.8, "nearest_neighbours": [{"element": "F", "count": 6, "mean_charge": -0.74, "in_the_perfect_crystal": -0.9}]}, "+2": {"guest": 2.85, "atom_that_it_replaces": 1.8, "nearest_neighbours": [{"element": "F", "count": 6, "mean_charge": -0.78, "in_the_perfect_crystal": -0.9}]}, "+1": {"guest": 2.32, "atom_that_it_replaces": 1.8, "nearest_neighbours": [{"element": "F", "count": 6, "mean_charge": -0.84, "in_the_perfect_crystal": -0.9}]}, "0": {"guest": 1.63, "atom_that_it_replaces": 1.8, "nearest_neighbours": [{"element": "F", "count": 6, "mean_charge": -0.86, "in_the_perfect_crystal": -0.9}]}, "−1": {"guest": 0.89, "atom_that_it_replaces": 1.8, "nearest_neighbours": [{"element": "F", "count": 4, "mean_charge": -0.87, "in_the_perfect_crystal": -0.9}]}, "−2": {"guest": 0.14, "atom_that_it_replaces": 1.8, "nearest_neighbours": [{"element": "F", "count": 2, "mean_charge": -0.87, "in_the_perfect_crystal": -0.9}]}, "−3": {"guest": -0.58, "atom_that_it_replaces": 1.8, "nearest_neighbours": [{"element": "F", "count": 1, "mean_charge": -0.86, "in_the_perfect_crystal": -0.9}]}}}, "second_code": {"method": "Our DFT code repeated the stable states in r²SCAN as single points on VASP's structures and spins, with its own PAW files and its own energies of the elements. It then searched each for a lower electronic state, with the spin free and the atoms held. The structures, the band edges, any change in a larger supercell and any hydrogen-like estimate are taken from the first calculation, so those aren't checked.", "levels_above_valence_band": {"(+3/+2)": {"VASP_eV": 1.83, "dft_eV": 2.01, "difference_as_percent_of_the_gap": 1.9}, "(+2/+1)": {"VASP_eV": 2.08, "dft_eV": 2.15, "difference_as_percent_of_the_gap": 0.7}, "(+1/0)": {"VASP_eV": 6.72, "dft_eV": 6.72, "difference_as_percent_of_the_gap": 0.0}, "(0/−1)": {"VASP_eV": 7.9, "dft_eV": 7.86, "difference_as_percent_of_the_gap": -0.4}, "(−1/−2)": {"VASP_eV": 8.56, "dft_eV": 8.48, "difference_as_percent_of_the_gap": -0.8}, "(−2/−3)": {"VASP_eV": 9.01, "dft_eV": 8.97, "difference_as_percent_of_the_gap": -0.4}}, "formation_energy_from_the_elements_in_mid_gap": {"VASP_eV": 6.4, "dft_eV": 6.49, "difference_as_percent": 1.3}, "search_by_charge": {"+3": "It found no state more than 0.05 eV lower.", "+2": "It found no state more than 0.05 eV lower.", "+1": "It found no state more than 0.05 eV lower.", "0": "It found no state more than 0.05 eV lower.", "−1": "It found no state more than 0.05 eV lower.", "−2": "It found no state more than 0.05 eV lower.", "−3": "It found no state more than 0.05 eV lower."}}, "g0w0": {"method": "Our DFT code ran G₀W₀ from r²SCAN, without spin–orbit coupling, on the host's own cell, with a k-mesh of 5×3×3, and on the defect's closed shells, with the supercell's 78 sites and one k-point. A closed shell's quasiparticle gives the level with the atoms held, and our own code corrects that for the cell's size, taking its charge as a point. VASP's energy of the relaxation that follows is added where an electron leaves, and subtracted where one arrives. A level that takes several electrons at once is the mean of its steps. These levels weren't converged in the cell's size or checked against measurements, and a d or f level can depend strongly on the functional from which G₀W₀ starts.", "host's_gap_eV": 12.54, "levels": {"(+3/+2)": {"r²SCAN's_level_as_percent_of_HSE06's_gap": 19, "G₀W₀'s_level_above_its_valence_band_eV": 3.61, "as_percent_of_its_gap": 29, "steps": [{"from_charge": 3, "to_charge": 2, "G₀W₀'s_level_with_the_atoms_held_eV": 6.1, "r²SCAN's_relaxation_energy_eV": 2.28, "change_in_a_larger_supercell_eV": -0.21}]}, "(+2/+1)": {"r²SCAN's_level_as_percent_of_HSE06's_gap": 22, "G₀W₀'s_level_above_its_valence_band_eV": 3.55, "as_percent_of_its_gap": 28, "steps": [{"from_charge": 1, "to_charge": 2, "G₀W₀'s_level_with_the_atoms_held_eV": 1.97, "r²SCAN's_relaxation_energy_eV": 1.69, "change_in_a_larger_supercell_eV": -0.1}]}, "(+1/0)": {"r²SCAN's_level_as_percent_of_HSE06's_gap": 71, "G₀W₀'s_level_above_its_valence_band_eV": 8.46, "as_percent_of_its_gap": 68, "steps": [{"from_charge": 1, "to_charge": 0, "G₀W₀'s_level_with_the_atoms_held_eV": 10.58, "r²SCAN's_relaxation_energy_eV": 2.04, "change_in_a_larger_supercell_eV": -0.07}]}, "(0/−1)": {"r²SCAN's_level_as_percent_of_HSE06's_gap": 83, "G₀W₀'s_level_above_its_valence_band_eV": 9.72, "as_percent_of_its_gap": 78, "steps": [{"from_charge": -1, "to_charge": 0, "G₀W₀'s_level_with_the_atoms_held_eV": 7.71, "r²SCAN's_relaxation_energy_eV": 1.95, "change_in_a_larger_supercell_eV": 0.05}]}, "(−1/−2)": {"r²SCAN's_level_as_percent_of_HSE06's_gap": 90, "G₀W₀'s_level_above_its_valence_band_eV": 10.58, "as_percent_of_its_gap": 84, "steps": [{"from_charge": -1, "to_charge": -2, "G₀W₀'s_level_with_the_atoms_held_eV": 12.91, "r²SCAN's_relaxation_energy_eV": 2.29, "doubt": "Relaxed from its copy nearest the initial structure, the final state lies 0.07 eV higher in this supercell, so the relaxation energy is unsure by at least that difference.", "change_in_a_larger_supercell_eV": -0.04}]}, "(−2/−3)": {"r²SCAN's_level_as_percent_of_HSE06's_gap": 95, "G₀W₀'s_level_above_its_valence_band_eV": 10.97, "as_percent_of_its_gap": 87, "steps": [{"from_charge": -3, "to_charge": -2, "G₀W₀'s_level_with_the_atoms_held_eV": 9.42, "r²SCAN's_relaxation_energy_eV": 1.49, "change_in_a_larger_supercell_eV": 0.06}]}}}}, "HSE06": {"method": {"name": "HSE06 supercell at one k-point, with the atoms relaxed from where r²SCAN left them after a search in PBEsol, and also from where the other hybrid did, and corrected for its size, with r²SCAN's changes of energy in a larger supercell of 192 atoms", "program": "Our DFT code, after the semilocal runs in VASP 6.6.1, with our own scripts for the search, the relaxations and the size correction", "known_error": "As it's run here, against 18 measured levels of s and p elements on a site (13 in Si or Ge), this method was 0.08 eV off on average, or 9% of the gap (36% at worst), and mostly too high, where guessing mid-gap is 32% off. That passed our mark. The tests of the method as it's run here weren't blind: the calculation, and our rules for which values count, were refined after results on those cases had been seen, though nothing was fitted to them."}, "values": {"host_band_gap_eV": 9.47, "stable_charges": [3, 2, 1, 0, -1, -2, -3], "transition_levels": [{"charges": "+3/+2", "above_valence_band_eV": 2.08, "below_conduction_band_eV": 7.38}, {"charges": "+2/+1", "above_valence_band_eV": 2.12, "below_conduction_band_eV": 7.34}, {"charges": "+1/0", "above_valence_band_eV": 6.74, "below_conduction_band_eV": 2.73}, {"charges": "0/-1", "above_valence_band_eV": 7.85, "below_conduction_band_eV": 1.62}, {"charges": "-1/-2", "above_valence_band_eV": 8.57, "below_conduction_band_eV": 0.89}, {"charges": "-2/-3", "above_valence_band_eV": 8.87, "below_conduction_band_eV": 0.6}], "capture_of_a_carrier": {"charge_before": 0, "captures": "hole", "zero_phonon_line_eV": 6.74, "relaxation_energy_eV": 1.91, "mean_phonon_energy_meV": 51, "huang_rhys_factor": 37.4, "classical_barrier_to_nonradiative_capture_eV": 3.04, "emission_peak_if_radiative_eV": 4.83, "emission_width_at_300_K_eV": 0.85}}}, "DD-RSH-CAM": {"method": {"name": "DD-RSH-CAM supercell at one k-point, with the atoms relaxed from where r²SCAN left them after a search in PBEsol, and also from where the other hybrid did, and corrected for its size, with r²SCAN's changes of energy in a larger supercell of 192 atoms", "program": "Our DFT code, after the semilocal runs in VASP 6.6.1, with our own scripts for the search, the relaxations and the size correction", "known_error": "As it's run here, against 16 measured levels of s and p elements on a site (13 in Si or Ge), this method was 0.10 eV off on average, or 10% of the gap (42% at worst), and mostly too high, where guessing mid-gap is 31% off. That passed our mark. It gave no value for 2 more. The tests of the method as it's run here weren't blind: the calculation, and our rules for which values count, were refined after results on those cases had been seen, though nothing was fitted to them."}, "values": {"host_band_gap_eV": 14.21, "stable_charges": [3, 1, 0, -1, -2, -3, -4, -5], "transition_levels": [{"charges": "+3/+1", "above_valence_band_eV": 5.76, "below_conduction_band_eV": 8.45}, {"charges": "+1/0", "above_valence_band_eV": 9.81, "below_conduction_band_eV": 4.4}, {"charges": "0/-1", "above_valence_band_eV": 10.97, "below_conduction_band_eV": 3.25}, {"charges": "-1/-2", "above_valence_band_eV": 11.95, "below_conduction_band_eV": 2.27}, {"charges": "-2/-3", "above_valence_band_eV": 12.19, "below_conduction_band_eV": 2.03}, {"charges": "-3/-4", "above_valence_band_eV": 12.92, "below_conduction_band_eV": 1.29}, {"charges": "-4/-5", "above_valence_band_eV": 13.4, "below_conduction_band_eV": 0.81}]}}}, "formation_energy_from_the_elements_in_mid_gap": {"about": "The guest comes from its element at 0 K, and any atom that it replaces returns to its own, so no compound limits their chemical potentials. The Fermi level is in the middle of HSE06's gap, and each method has its own lowest charge there. The elements have r²SCAN's structures and magnetic orders in each method, but for weak moments and moves worth under 0.05 eV, and any change that r²SCAN found in a larger supercell is added in each. Unless it's noted otherwise, the r²SCAN and rev-vdW-DF2 values are VASP's, shifted by our DFT code's difference from it on single points in r²SCAN. The HSE06 value comes from the same code and supercells as its levels, with no dispersion forces. The rev-vdW-DF2 value comes from single points in VASP on r²SCAN's structures and spins, at each charge within 0.5 eV of the lowest in r²SCAN. HSE06's and rev-vdW-DF2's formation energies haven't been checked against measurements.", "r²SCAN": {"program": "VASP, shifted towards our DFT code", "charge": 1, "energy_eV": 6.49}, "HSE06": {"program": "our DFT code", "charge": 1, "energy_eV": 6.46, "by_charge_with_fermi_level_at_valence_band_top_eV": {"+3": -2.48, "+2": -0.39, "+1": 1.73, "0": 8.47, "−1": 16.32, "−2": 24.89, "−3": 33.76}}, "rev-vdW-DF2": {"program": "VASP, shifted towards our DFT code", "charge": 1, "energy_eV": 6.12}, "agreement": {"on_the_sign": "they agree", "spread_eV": 0.37, "spread_as_percent_of_the_mean_size": 6}}, "explaining_quantities": {"about": "These are for the first supercell, and the charges that came out stable, except those whose energy is only an estimate. Each functional relaxes from the last one's structure, and stops once it's predicted to gain under 8 meV more (16 in r²SCAN, after its first step), so distances may be a few hundredths of an Å off its own minimum, or still the last one's. One k-point can split bonds that should be equal, by as much as 6% for a soft centre in a narrow gap, and so a splitting of that size doesn't show a real distortion. A guest's move off its site may be false too. Orbitals are Kohn–Sham ones at the supercell's one k-point, which misses the band edges, and count from that functional's own valence-band top with no correction for the cell's charge, so they aren't transition levels. The nearest atoms needn't all be bonded.", "host_band_edges_on_r²SCAN's_structure_with_the_mean_potentials_aligned": {"r²SCAN": {"valence_band_top_eV": 0.0, "conduction_band_bottom_eV": 8.05}, "HSE06": {"valence_band_top_eV": -1.13, "conduction_band_bottom_eV": 8.34}}, "host_static_permittivity_in_r²SCAN_principal_values": [4.6, 5.4, 5.4], "r²SCAN": {"moments_and_shares": "within VASP's atomic spheres", "nearest_atoms_of_the_replaced_atom_Å": {"F": [1.98, 1.98, 1.99, 1.99, 1.99, 1.99]}, "by_charge": {"+3": {"nearest_atoms_Å": {"F": [1.89, 1.9, 1.9, 1.9, 1.9, 1.91]}, "guest_off_its_site_Å": 0.0, "largest_move_of_a_host_atom_Å": 0.23, "the_cell's_moment_μB": 0, "highest_filled_orbital": {"eV": -0.22, "percent_on_the_guest": 0}, "lowest_empty_orbital": {"eV": 3.31, "percent_on_the_guest": 42}}, "+2": {"nearest_atoms_Å": {"F": [2.01, 2.01, 2.03, 2.03, 2.03, 2.03]}, "guest_off_its_site_Å": 0.01, "largest_move_of_a_host_atom_Å": 0.18, "the_cell's_moment_μB": 1, "moment_on_the_guest_μB": 0.35, "highest_filled_orbital": {"eV": 1.93, "percent_on_the_guest": 39}, "lowest_empty_orbital": {"eV": 2.74, "percent_on_the_guest": 40}}, "+1": {"no_atom_moved_in_this_functional": true, "nearest_atoms_Å": {"F": [2.14, 2.14, 2.17, 2.17, 2.19, 2.19]}, "guest_off_its_site_Å": 0.15, "largest_move_of_a_host_atom_Å": 0.31, "the_cell's_moment_μB": 0, "highest_filled_orbital": {"eV": 1.67}, "lowest_empty_orbital": {"eV": 6.78, "percent_on_the_guest": 62}}, "0": {"nearest_atoms_Å": {"F": [2.18, 2.2, 2.3, 2.31, 2.44, 2.47]}, "guest_off_its_site_Å": 0.03, "largest_move_of_a_host_atom_Å": 0.5, "the_cell's_moment_μB": 1, "moment_on_the_guest_μB": 0.4, "highest_filled_orbital": {"eV": 5.48, "percent_on_the_guest": 64}, "lowest_empty_orbital": {"eV": 7.18, "percent_on_the_guest": 66}}, "-1": {"nearest_atoms_Å": {"F": [2.21, 2.23, 2.28, 2.28, 2.96, 2.99]}, "guest_off_its_site_Å": 0.03, "largest_move_of_a_host_atom_Å": 1.08, "the_cell's_moment_μB": 0, "highest_filled_orbital": {"eV": 5.76, "percent_on_the_guest": 70}, "lowest_empty_orbital": {"eV": 7.82, "percent_on_the_guest": 59}}, "-2": {"nearest_atoms_Å": {"F": [2.13, 2.56, 2.65, 2.72, 2.86], "Mg": [2.82]}, "guest_off_its_site_Å": 0.96, "largest_move_of_a_host_atom_Å": 2.1, "the_cell's_moment_μB": 1, "moment_on_the_guest_μB": 0.36, "highest_filled_orbital": {"eV": 5.42, "percent_on_the_guest": 64}, "lowest_empty_orbital": {"eV": 6.89, "percent_on_the_guest": 63}}, "-3": {"nearest_atoms_Å": {"F": [2.18, 2.78, 2.93, 2.94], "Mg": [2.72, 2.74]}, "guest_off_its_site_Å": 1.06, "largest_move_of_a_host_atom_Å": 2.18, "the_cell's_moment_μB": 0, "highest_filled_orbital": {"eV": 5.91, "percent_on_the_guest": 63}, "lowest_empty_orbital": {"eV": 7.82, "percent_on_the_guest": 60}}}}, "HSE06": {"moments_and_shares": "Hirshfeld's and Voronoi's, in our DFT code", "nearest_atoms_of_the_replaced_atom_Å": {"F": [1.98, 1.98, 1.99, 1.99, 1.99, 1.99]}, "by_charge": {"+3": {"nearest_atoms_Å": {"F": [1.88, 1.88, 1.88, 1.89, 1.89, 1.9]}, "guest_off_its_site_Å": 0.01, "largest_move_of_a_host_atom_Å": 0.23, "the_cell's_moment_μB": 0, "highest_filled_orbital": {"eV": -0.22, "percent_on_the_guest": 0}, "lowest_empty_orbital": {"eV": 5.39, "percent_on_the_guest": 33}}, "+2": {"nearest_atoms_Å": {"F": [2.02, 2.02, 2.03, 2.03, 2.04, 2.05]}, "guest_off_its_site_Å": 0.01, "largest_move_of_a_host_atom_Å": 0.18, "the_cell's_moment_μB": 1, "moment_on_the_guest_μB": 0.36, "highest_filled_orbital": {"eV": 2.54, "percent_on_the_guest": 34}, "lowest_empty_orbital": {"eV": 4.32}}, "+1": {"nearest_atoms_Å": {"F": [2.14, 2.15, 2.15, 2.16, 2.21, 2.21]}, "guest_off_its_site_Å": 0.14, "largest_move_of_a_host_atom_Å": 0.32, "the_cell's_moment_μB": 0, "highest_filled_orbital": {"eV": 2.18, "percent_on_the_guest": 33}, "lowest_empty_orbital": {"eV": 8.27, "percent_on_the_guest": 46}}, "0": {"nearest_atoms_Å": {"F": [2.18, 2.18, 2.28, 2.28, 2.43, 2.46]}, "guest_off_its_site_Å": 0.02, "largest_move_of_a_host_atom_Å": 0.49, "the_cell's_moment_μB": 1, "moment_on_the_guest_μB": 0.65, "highest_filled_orbital": {"eV": 6.27, "percent_on_the_guest": 54}, "lowest_empty_orbital": {"eV": 8.68, "percent_on_the_guest": 51}}, "-1": {"nearest_atoms_Å": {"F": [2.21, 2.22, 2.27, 2.27, 2.94, 2.95]}, "guest_off_its_site_Å": 0.02, "largest_move_of_a_host_atom_Å": 1.04, "the_cell's_moment_μB": 0, "highest_filled_orbital": {"eV": 6.56, "percent_on_the_guest": 58}, "lowest_empty_orbital": {"eV": 9.4, "percent_on_the_guest": 41}}, "-2": {"nearest_atoms_Å": {"F": [2.11, 2.59, 2.67, 2.73, 2.84]}, "guest_off_its_site_Å": 0.98, "largest_move_of_a_host_atom_Å": 2.1, "the_cell's_moment_μB": 1, "moment_on_the_guest_μB": 0.62, "highest_filled_orbital": {"eV": 6.15, "percent_on_the_guest": 51}, "lowest_empty_orbital": {"eV": 8.28, "percent_on_the_guest": 49}}, "-3": {"nearest_atoms_Å": {"F": [2.15, 2.88, 2.95, 2.95], "Mg": [2.7, 2.7]}, "guest_off_its_site_Å": 1.12, "largest_move_of_a_host_atom_Å": 2.13, "the_cell's_moment_μB": 0, "highest_filled_orbital": {"eV": 6.46, "percent_on_the_guest": 52}, "lowest_empty_orbital": {"eV": 9.35, "percent_on_the_guest": 44}}}}, "DD-RSH-CAM": {"moments_and_shares": "Hirshfeld's and Voronoi's, in our DFT code", "nearest_atoms_of_the_replaced_atom_Å": {"F": [1.99, 1.99, 1.99, 1.99, 1.99, 1.99]}, "by_charge": {"+3": {"nearest_atoms_Å": {"F": [1.85, 1.85, 1.85, 1.85, 1.85, 1.86]}, "guest_off_its_site_Å": 0.01, "largest_move_of_a_host_atom_Å": 0.24, "the_cell's_moment_μB": 0, "highest_filled_orbital": {"eV": -0.22, "percent_on_the_guest": 0}, "lowest_empty_orbital": {"eV": 11.23, "percent_on_the_guest": 33}}, "+1": {"nearest_atoms_Å": {"F": [2.05, 2.05, 2.13, 2.13, 2.26, 2.26]}, "guest_off_its_site_Å": 0.21, "largest_move_of_a_host_atom_Å": 0.42, "the_cell's_moment_μB": 0, "highest_filled_orbital": {"eV": 3.75, "percent_on_the_guest": 42}, "lowest_empty_orbital": {"eV": 13.68, "percent_on_the_guest": 41}}, "0": {"nearest_atoms_Å": {"F": [2.18, 2.18, 2.26, 2.26, 2.47, 2.49]}, "guest_off_its_site_Å": 0.01, "largest_move_of_a_host_atom_Å": 0.53, "the_cell's_moment_μB": 1, "moment_on_the_guest_μB": 0.68, "highest_filled_orbital": {"eV": 7.65, "percent_on_the_guest": 57}, "lowest_empty_orbital": {"eV": 13.17, "percent_on_the_guest": 52}}, "-1": {"nearest_atoms_Å": {"F": [2.22, 2.24, 2.27, 2.28, 2.93, 2.96]}, "guest_off_its_site_Å": 0.02, "largest_move_of_a_host_atom_Å": 1.0, "the_cell's_moment_μB": 0, "highest_filled_orbital": {"eV": 8.36, "percent_on_the_guest": 61}, "lowest_empty_orbital": {"eV": 14.08, "percent_on_the_guest": 41}}, "-2": {"nearest_atoms_Å": {"F": [2.05, 2.67, 2.7, 2.79, 2.85], "Mg": [2.82]}, "guest_off_its_site_Å": 1.02, "largest_move_of_a_host_atom_Å": 2.09, "the_cell's_moment_μB": 1, "moment_on_the_guest_μB": 0.64, "highest_filled_orbital": {"eV": 7.88, "percent_on_the_guest": 55}, "lowest_empty_orbital": {"eV": 12.83, "percent_on_the_guest": 50}}, "-3": {"nearest_atoms_Å": {"F": [2.13, 2.92, 2.96, 2.97], "Mg": [2.71, 2.72]}, "guest_off_its_site_Å": 1.14, "largest_move_of_a_host_atom_Å": 2.18, "the_cell's_moment_μB": 0, "highest_filled_orbital": {"eV": 8.37, "percent_on_the_guest": 54}, "lowest_empty_orbital": {"eV": 14.03, "percent_on_the_guest": 45}}, "-4": {"nearest_atoms_Å": {"Mg": [2.66, 2.71, 3.08, 3.12], "F": [2.98, 3.03, 3.04, 3.07, 3.1, 3.32]}, "guest_off_its_site_Å": 1.18, "largest_move_of_a_host_atom_Å": 3.02, "the_cell's_moment_μB": 1, "moment_on_the_guest_μB": 0.69, "highest_filled_orbital": {"eV": 8.63, "percent_on_the_guest": 53}, "lowest_empty_orbital": {"eV": 13.44, "percent_on_the_guest": 53}}, "-5": {"nearest_atoms_Å": {"Mg": [2.76, 2.81, 2.82, 2.86, 2.88, 3.13], "F": [2.91, 2.99, 3.01, 3.13, 3.14, 3.15]}, "guest_off_its_site_Å": 1.77, "largest_move_of_a_host_atom_Å": 1.42, "the_cell's_moment_μB": 0, "highest_filled_orbital": {"eV": 8.52, "percent_on_the_guest": 54}, "lowest_empty_orbital": {"eV": 15.27, "percent_on_the_guest": 2}}}}}, "structure": {"host": {"relaxed_in": "r²SCAN", "relaxed_by": "our DFT code", "cell": {"a": 4.619, "c": 3.045}, "sites": [["Mg", "2a", 0, 0, 0], ["F", "4f", 0.303, 0.303, 0]], "starting_structure": "a measured one from the Crystallography Open Database"}, "defect_in_r²SCAN": {"supercell_vectors_Å": [[9.239, 0.0, -3.045], [0.0, 4.619, -9.134], [4.619, 9.239, 0.0]], "the_16_nearest_atoms_from_the_guest_by_charge_Å": {"+3": [["F", -1.34, -1.33, 0.01], ["F", 1.34, 1.34, 0.0], ["F", 0.88, -0.88, -1.43], ["F", -0.89, 0.89, -1.43], ["F", 0.89, -0.88, 1.44], ["F", -0.89, 0.88, 1.44], ["Mg", 0.0, 0.0, -3.26], ["Mg", 0.0, 0.0, 3.27], ["F", 1.37, -3.13, -0.01], ["F", -1.37, 3.14, 0.02], ["F", 3.18, -1.38, -0.02], ["F", -3.19, 1.38, 0.02], ["F", -1.38, -1.36, -2.97], ["F", 1.38, 1.37, 2.98], ["F", 1.39, 1.36, -2.98], ["F", -1.4, -1.36, 2.99]], "+2": [["F", -1.43, -1.41, 0.01], ["F", 1.43, 1.42, 0.0], ["F", 0.91, -0.9, -1.57], ["F", -0.91, 0.91, -1.57], ["F", -0.91, 0.9, 1.58], ["F", 0.91, -0.91, 1.58], ["Mg", 0.0, 0.0, -3.21], ["Mg", 0.0, 0.0, 3.23], ["F", 1.36, -3.13, 0.0], ["F", -1.36, 3.13, 0.01], ["F", -3.17, 1.37, 0.02], ["F", 3.17, -1.36, -0.01], ["F", -1.39, -1.39, -3.0], ["F", 1.41, 1.38, -3.01], ["F", 1.39, 1.39, 3.01], ["F", -1.41, -1.38, 3.02]], "+1": [["F", -1.67, -1.34, 0.01], ["F", 1.37, 1.64, 0.0], ["F", -1.02, 1.03, 1.61], ["F", -1.02, 1.03, -1.62], ["F", 0.88, -0.86, 1.81], ["F", 0.89, -0.86, -1.81], ["Mg", -0.11, 0.13, -3.2], ["Mg", -0.12, 0.13, 3.2], ["F", 1.24, -2.98, 0.0], ["F", 3.03, -1.23, 0.0], ["Mg", 2.29, -2.25, 1.56], ["Mg", 2.29, -2.25, -1.56], ["F", -1.48, 3.26, 0.01], ["F", -3.29, 1.48, 0.01], ["F", -1.52, -1.28, -3.03], ["F", -1.54, -1.27, 3.03]], "0": [["F", -1.6, -1.47, 0.01], ["F", 1.59, 1.52, -0.01], ["F", 0.96, -0.89, 1.9], ["F", -0.97, 0.95, -1.87], ["F", 1.04, -0.93, -2.0], ["F", -1.06, 1.0, 2.0], ["Mg", 0.01, 0.03, -3.25], ["Mg", -0.03, 0.04, 3.26], ["F", 1.39, -3.14, -0.01], ["F", 3.18, -1.34, 0.0], ["F", -1.4, 3.19, 0.01], ["F", -3.2, 1.4, 0.01], ["Mg", 2.33, -2.28, 1.54], ["Mg", 2.35, -2.29, -1.56], ["Mg", -2.34, 2.33, -1.53], ["F", -1.42, -1.39, -3.07]], "-1": [["F", -1.48, -1.64, 0.05], ["F", 1.53, 1.61, -0.06], ["F", 0.99, -0.98, -1.81], ["F", -0.94, 0.99, 1.82], ["F", -0.81, 1.55, -2.39], ["F", 1.01, -1.45, 2.41], ["Mg", 0.02, 0.07, -3.17], ["Mg", 0.04, -0.05, 3.17], ["F", -3.18, 1.42, 0.01], ["F", -1.39, 3.23, 0.03], ["F", 3.24, -1.41, -0.01], ["F", 1.45, -3.23, -0.02], ["F", -1.41, -1.37, -3.04], ["Mg", -2.28, 2.35, -1.54], ["Mg", -2.33, 2.34, 1.54], ["F", 1.46, 1.38, 3.05]], "-2": [["F", -1.79, 1.04, 0.52], ["F", 1.71, -0.32, -1.88], ["F", -0.42, 1.79, -1.91], ["F", 1.86, -0.28, 1.97], ["Mg", -1.64, -1.66, -1.57], ["F", -0.12, 2.06, 1.97], ["Mg", -1.74, -1.72, 1.52], ["F", 2.18, 2.18, -0.07], ["F", 2.02, -2.46, -0.02], ["Mg", 0.68, 0.73, 3.04], ["F", -0.81, -0.68, 3.04], ["Mg", 0.66, 0.73, -3.07], ["F", -0.75, -0.7, -3.15], ["F", -0.28, -3.05, 1.53], ["F", -3.03, -0.21, -1.61], ["F", -0.24, -3.05, -1.62]], "-3": [["F", -1.77, 1.16, 0.52], ["Mg", -1.56, -1.55, -1.6], ["Mg", -1.61, -1.63, 1.52], ["F", 1.98, -0.18, -1.94], ["F", 2.17, -0.06, 1.97], ["F", -0.03, 2.23, 1.92], ["F", -0.24, 2.13, -2.01], ["Mg", 0.73, 0.77, 2.86], ["Mg", 0.71, 0.79, -2.94], ["F", 2.25, 2.25, -0.1], ["F", 2.1, -2.39, -0.04], ["F", -0.74, -0.62, 3.13], ["F", -0.68, -0.63, -3.23], ["F", -0.16, -2.98, -1.64], ["F", -2.98, -0.13, -1.66], ["F", -0.23, -3.06, 1.55]]}}}, "notes": {"on all the methods": ["Charges from +3 to −5 were calculated, in a supercell of 78 atoms whose images lie 9.7 Å apart. There, at one mean-value k-point, away from Γ, VASP relaxed 129 defect structures with PBEsol, and then, with r²SCAN, the best at each charge that the defect held. A relaxation stops, often at its first step in the second functional, once it is predicted to gain under 4 meV more in the first or 8 meV in the second (16 after its first step), and that gain is counted. One that runs out of steps may have up to 50 meV left. The size correction (after Kumagai and Oba) uses a static permittivity of 4.6 to 5.4 by axis. Of the structures in PBEsol, 72 began from random distortions, at charges of +3, +2, +1, 0, −1, −2, −3 and −4. Where PBEsol left other forms near the best there, the lowest few were relaxed in r²SCAN too. Last, 14 in PBEsol began from the best structure of a nearby charge. That stage, with its finds carried to nearby charges, lowered the first supercell's own state by 0.12 eV at −2 and 0.08 eV at −3. Since the first supercell's size can decide between close structures, four more of them, at charges of +2, +1, −2 and −3, were relaxed in r²SCAN in a larger one too. No clearly lower state came of that.", "Only the nearest neighbours are listed, so longer bonds may be left out.", "Every value leaves out spin–orbit coupling, which in r²SCAN hardly changes the host's gap.", "The host was relaxed with its symmetry kept. On a coarser k-mesh that both codes took, VASP's gap with the supercell's PAW files differs from our DFT code's in HSE06 by −0.035 eV (−0.4%), and in DD-RSH-CAM by −0.087 eV (−0.6%). The conduction-band bottom is set by our DFT code's gap, so depths below it from VASP's cells would change by as much against VASP's own.", "DD-RSH-CAM's share of exact exchange comes from the electronic permittivity in r²SCAN, and wasn't made self-consistent. Fitted to the screening in the random-phase approximation on r²SCAN's bands, its inverse range is 1.53 Å⁻¹.", "The search can still miss a lower structure. In 91 settled defects of a random sample, twelve further random starting structures at each charge that they held lowered the least energy at some Fermi level by over 0.1 eV in 11, in r²SCAN's first supercell. The median of those falls was 0.4 eV (17% of the gap), and the largest 1.9 eV. Counting unstable charges too, 27 of 424 states fell by over 0.1 eV. This record's values include no such further random structures.", "At a charge of −2 and −3, the stage with random starts replaced the search's earlier state, for a gain of under 0.5 eV. That earlier state may not have gone on to any larger supercell or hybrid, where it could be the lower. ", "To scale any error here, 0.1 eV is 1.1% of this crystal's gap in HSE06. The tests and other runs of ours that the methods' notes cite mostly used earlier builds of the programs."], "on r²SCAN": ["Aligned by the mean electrostatic potential, HSE06's valence-band top lies 1.13 eV below r²SCAN's, and its conduction-band bottom 0.29 eV above r²SCAN's, whose gap is 8.05 eV with the supercell's settings. Unless it is said below, a deep level stays put while those edges move, so its depth changes by that edge's shift.", "With r²SCAN, VASP also relaxed the states that are stable or nearly so in a larger supercell, of 192 atoms whose images lie 13.1 Å apart, and corrected them likewise. That changed their energies by +0.33 eV at +3, +0.13 eV at +2, +0.02 eV at +1, −0.04 eV at 0, +0.01 eV at −1, −0.04 eV at −2, +0.02 eV at −3 and −0.02 eV at −4. The results include those changes, while the structures and the relaxation that follows a capture are the first cell's. Any other charge takes the change of the nearest one that was repeated. Counting from the valence-band top, the first cell alone gave (+3/+2) at 2.04 eV; (+2/+1) at 2.18 eV; (+1/0) at 6.79 eV; (0/−1) at 7.85 eV; (−1/−2) at 8.60 eV; (−2/−3) at 8.95 eV. A still larger cell might move (+3/+2) and (+2/+1) by up to as much again, either way.", "At a charge of +3, it has 6 F at 1.90 Å, where Mg had 6 F at 1.99 Å. At a charge of +2, with one unpaired electron and 38% of the atoms' spin on one Sb, it has 6 F at 2.02 Å, where Mg had 6 F at 1.99 Å. At a charge of +1, it has 6 F at 2.14 to 2.19 Å, where Mg had 6 F at 1.99 Å. At a charge of 0, with one unpaired electron and 69% of the atoms' spin on one Sb, it has 6 F at 2.18 to 2.47 Å, where Mg had 6 F at 1.99 Å. At a charge of −1, it has 4 F at 2.21 to 2.28 Å, where Mg had 6 F at 1.99 Å (of which 2 F are now 2.96 to 2.99 Å away), and 2 F atoms have moved 1.0 to 1.1 Å away from the defect's site.", "Of that relaxation, 0.67 eV is the correction for the cell's size, mostly for the ions' polarisation beyond it. The motion and its forces are only those within the cell. By the forces that set off that motion, the phonons' mean energy is 50 meV, and so the Huang–Rhys factor is 40. That makes the band 0.75 eV wide at half its height in the cold, and 0.86 eV at 300 K. The two states' parabolas cross 2.8 eV up, which is the classical barrier to capture without light. Any error in HSE06's gap passes into these energies. Stiff modes rule the phonons' mean energy, so the Huang–Rhys factor is a lower bound. The hole is taken from its band's edge, though by this method it first traps itself in this crystal, by 1.42 eV, which would lower the zero-phonon line by as much. In our tests of an earlier version of this method in GaN, emission peaks were 0.15 to 0.9 eV too low, or 4 to 26% of its gap.", "F₂ is taken as no richer than at 1000 K and 1 bar, and all else is at 0 K. With the Fermi level less than 3.14 eV above the valence-band top its energy is below zero, so it would form until it had pushed the Fermi level back.", "The size correction reaches 6.6 eV in the first supercell, so the energy at a charge of +3, +2, −3, −4 and −5 is less sure. Its structure at a charge of −2 and −3 isn't described here, and may differ by bonds that are broken or made. HSE06 often makes so wide a gap too narrow, by a few tenths of an eV or, in the widest, by over 2 eV, so levels may lie further from one edge or both than is given, and one just inside the true gap may be missed. The edges' error also passes into the formation energies of charged states, and of those with a shallow or localised carrier.", "The chemical potentials rest on energies at 0 K in r²SCAN, by our DFT code, of the elements, the host and any competing phases, each relaxed within its symmetry and searched for lower magnetic states in small cells. Those phases were picked from lists of known and predicted crystals by earlier calculations and learned potentials' estimates, so one may have been missed. Unmeasured cells that seem to be only the host with a little of the guest weren't counted.", "The potentials depend on a compound that is made of molecules, and is counted as a solid at 0 K. If it's a gas in a real growth, the defect's cost could differ by an eV or more."], "on HSE06": ["Our DFT code then relaxed the perfect cell and twelve of the defect's structures in HSE06, on the same lattice. The perfect cell's atoms hardly moved. The valence-band top and the gap of 9.47 eV are HSE06's by our DFT code for the crystal's own cell, whose atoms were relaxed likewise, but on a k-mesh and with its symmetry kept. That hardly changed the gap.", "At each structure's end our DFT code searched for a lower electronic state, with the net spin free. The atoms were held in that search, so it can miss a state that is lower only once they have moved. For the states that count it found none more than 0.03 eV lower.", "At a charge of −1 the defect was also relaxed from the structure and spin that it has in DD-RSH-CAM, which gave no clearly lower state that it holds tightly. At a charge of −3 the defect was also relaxed from the structure and spin that it has in DD-RSH-CAM, which gave no clearly lower state that it holds tightly. At a charge of −4 the defect was also relaxed from the structure and spin that it has in DD-RSH-CAM, which gave no clearly lower state that it holds tightly.", "With r²SCAN, VASP also relaxed the states that are stable or nearly so in a larger supercell, of 192 atoms whose images lie 13.1 Å apart, and corrected them likewise. That changed their energies by +0.33 eV at +3, +0.13 eV at +2, +0.02 eV at +1, −0.04 eV at 0, +0.01 eV at −1, −0.04 eV at −2, +0.02 eV at −3 and −0.02 eV at −4. HSE06 wasn't run in that cell, and its energies at those charges are given the same changes. A still larger cell might move a level by up to as much again, either way. Any other charge takes the change of the nearest one that was repeated.", "As the Fermi level rises through the gap, the defect's charge goes from +3 to +2, then +1, then 0, then −1, then −2, then −3. (+3/+2) lies 2.08 eV above the valence-band top and 7.38 eV below the conduction-band bottom. (+2/+1) lies 2.12 eV above the valence-band top and 7.34 eV below the conduction-band bottom. (+1/0) lies 6.74 eV above the valence-band top and 2.73 eV below the conduction-band bottom. (0/−1) lies 7.85 eV above the valence-band top and 1.62 eV below the conduction-band bottom. (−1/−2) lies 8.57 eV above the valence-band top and 0.89 eV below the conduction-band bottom. (−2/−3) lies 8.87 eV above the valence-band top and 0.60 eV below the conduction-band bottom.", "At a charge of +3, it has 6 F at 1.89 Å, where Mg had 6 F at 1.99 Å. At a charge of +2, with one unpaired electron and 36% of the atoms' spin on one Sb, it has 6 F at 2.02 to 2.05 Å, where Mg had 6 F at 1.99 Å. At a charge of +1, it has 6 F at 2.14 to 2.21 Å, where Mg had 6 F at 1.99 Å. At a charge of 0, with one unpaired electron and 65% of the atoms' spin on one Sb, it has 6 F at 2.18 to 2.46 Å, where Mg had 6 F at 1.99 Å. At a charge of −1, it has 4 F at 2.21 to 2.27 Å, where Mg had 6 F at 1.99 Å (of which 2 F are now 2.95 Å away), and 2 F atoms have moved 1.0 Å away from the defect's site.", "At a charge of −5 it can rearrange, but the best such structure that was found misses being stable by 0.78 eV where it comes nearest: it has 7 Mg at 2.72 to 3.17 Å and 6 F at 2.85 to 3.15 Å, where Mg had 6 F at 1.99 Å and 2 Mg at 3.04 Å (of which 3 F are now 3.44 to 3.57 Å away), and lies 1.8 Å off the site, and 4 F atoms have moved 1.1 to 1.4 Å away from the defect's site.", "The defect's own relaxation in HSE06 gained 0.02 eV at +3, 0.00 eV at +2, 0.01 eV at +1, 0.02 eV at 0, 0.01 eV at −1, 0.01 eV at −2, 0.06 eV at −3, 0.02 eV at −4 and 0.01 eV at −5.", "At a charge of 0 the defect can capture a hole from the valence-band top, which frees 6.74 eV. The atoms then move, by 3.1 amu^½ Å in mass-weighted distance, and give 1.91 eV to phonons, so the emission peaks at 4.83 eV. Of that relaxation, 0.67 eV is the correction for the cell's size, mostly for the ions' polarisation beyond it. The motion and its forces are only those within the cell. By the forces that set off that motion, the phonons' mean energy is 51 meV, and so the Huang–Rhys factor is 37. That makes the band 0.74 eV wide at half its height in the cold, and 0.85 eV at 300 K. The two states' parabolas cross 3.0 eV up, which is the classical barrier to capture without light. Any error in HSE06's gap passes into these energies. Stiff modes rule the phonons' mean energy, so the Huang–Rhys factor is a lower bound. This hybrid's light, as it's calculated here, wasn't checked against measurement.", "The charge +2 is stable by only 0.02 eV, which is within this method's error, so it may not be stable at all. HSE06 often makes so wide a gap too narrow, by a few tenths of an eV or, in the widest, by over 2 eV, so levels may lie further from one edge or both than is given, and one just inside the true gap may be missed."], "on DD-RSH-CAM": ["Our DFT code then relaxed the perfect cell and twelve of the defect's structures in DD-RSH-CAM, on the same lattice. The perfect cell's atoms moved by up to 0.01 Å, which gained 0.03 eV, and the defect's structures were given the same moves beforehand. The valence-band top and the gap of 14.21 eV are DD-RSH-CAM's by our DFT code for the crystal's own cell, whose atoms were relaxed likewise, but on a k-mesh and with its symmetry kept. That widened the gap by 0.01 eV. DD-RSH-CAM's share of exact exchange falls from 100% at short range to 51% at long range, which is the inverse of the crystal's electronic permittivity, and is half way between at 0.3 Å.", "At each structure's end our DFT code searched for a lower electronic state, with the net spin free. The atoms were held in that search, so it can miss a state that is lower only once they have moved. For the states that count it found none more than 0.03 eV lower.", "At a charge of −1 the defect was also relaxed from the structure and spin that it has in HSE06, which gave no clearly lower state that it holds tightly. At a charge of −4 the defect was also relaxed from the structure and spin that it has in HSE06, which gave no clearly lower state that it holds tightly. At a charge of −3 the defect was also relaxed from the structure and spin that it has in HSE06, which gave no clearly lower state that it holds tightly.", "With r²SCAN, VASP also relaxed the states that are stable or nearly so in a larger supercell, of 192 atoms whose images lie 13.1 Å apart, and corrected them likewise. That changed their energies by +0.33 eV at +3, +0.13 eV at +2, +0.02 eV at +1, −0.04 eV at 0, +0.01 eV at −1, −0.04 eV at −2, +0.02 eV at −3 and −0.02 eV at −4. DD-RSH-CAM wasn't run in that cell, and its energies at those charges are given the same changes. A still larger cell might move a level by up to as much again, either way. Any other charge takes the change of the nearest one that was repeated.", "As the Fermi level rises through the gap, the defect's charge goes from +3 to +1, then 0, then −1, then −2, then −3, then −4, then −5. (+3/+1) lies 5.76 eV above the valence-band top and 8.45 eV below the conduction-band bottom. It takes more than one electron at once (negative U), and there the charge +2 lies 0.28 eV higher. (+1/0) lies 9.81 eV above the valence-band top and 4.40 eV below the conduction-band bottom. (0/−1) lies 10.97 eV above the valence-band top and 3.25 eV below the conduction-band bottom. (−1/−2) lies 11.95 eV above the valence-band top and 2.27 eV below the conduction-band bottom. (−2/−3) lies 12.19 eV above the valence-band top and 2.03 eV below the conduction-band bottom. (−3/−4) lies 12.92 eV above the valence-band top and 1.29 eV below the conduction-band bottom. (−4/−5) lies 13.40 eV above the valence-band top and 0.81 eV below the conduction-band bottom.", "That puts (+3/+2) 7.64 eV, (+2/+1) 7.38 eV, (+1/0) 2.74 eV, (0/−1) 1.57 eV, (−1/−2) 0.91 eV and (−2/−3) 0.46 eV below HSE06's conduction-band bottom.", "At a charge of +3, it has 6 F at 1.85 Å, where Mg had 6 F at 1.99 Å. At a charge of +1, it has 6 F at 2.05 to 2.26 Å, where Mg had 6 F at 1.99 Å. At a charge of 0, with one unpaired electron and 68% of the atoms' spin on one Sb, it has 6 F at 2.18 to 2.49 Å, where Mg had 6 F at 1.99 Å. At a charge of −1, it has 4 F at 2.22 to 2.28 Å, where Mg had 6 F at 1.99 Å (of which 2 F are now 2.93 to 2.96 Å away), and 2 F atoms have moved 1.0 Å away from the defect's site. At a charge of −2, with one unpaired electron and 64% of the atoms' spin on one Sb, it has 1 F at 2.05 Å, where Mg had 6 F at 1.99 Å (of which 5 F are now 2.67 to 3.23 Å away), and lies 1.0 Å off the site, and one F atom has moved 2.1 Å off its site.", "The defect's own relaxation in DD-RSH-CAM gained 0.23 eV at +3, 0.06 eV at +2, 0.08 eV at +1, 0.04 eV at 0, 0.08 eV at −1, 0.13 eV at −2, 0.16 eV at −3, 0.22 eV at −4 and 0.22 eV at −5.", "The following capture's numbers are only for information, and aren't settled, since one of its two states isn't counted as stable. At a charge of +3 the defect can capture an electron from the conduction-band bottom, which frees 8.17 eV. Of that relaxation, 0.61 eV is the correction for the cell's size, mostly for the ions' polarisation beyond it. The motion and its forces are only those within the cell. By the forces that set off that motion, the phonons' mean energy is 81 meV, and so the Huang–Rhys factor is 35. That makes the band 1.13 eV wide at half its height in the cold, and 1.18 eV at 300 K. The two states' parabolas cross 2.5 eV up, which is the classical barrier to capture without light. Any error in DD-RSH-CAM's gap passes into these energies. This capture is at the level (+3/+2), 6.04 eV above the valence-band top and 8.17 eV below the conduction-band bottom. That isn't among the levels above, since the state at a charge of +2 misses being stable by 0.28 eV where it comes nearest.", "At a charge of −5 the correction for the cell's size is 8.2 eV. It takes the charge as a point, and hasn't been tested here at so high a charge, so what rests on that state is less sure than usual.", "In our tests on seven alkali halides, DD-RSH-CAM's gap was within 0.45 eV of the measured one in five, and 0.8 and 1.3 eV too wide in the two fluorides. So this gap may be too wide, and levels may lie nearer one edge or both than is given."]}, "run_times": ["HSE06 single point, with a search for lower states, in our DFT code, 2 runs (78 atoms): 128 to 225 s each on 8 vCPUs (AMD EPYC, Intel Xeon).", "HSE06 relaxation, with a search for lower states, in our DFT code, 13 runs (78 atoms): 119 to 2,023 s each on 8 vCPUs (AMD EPYC, Intel Xeon).", "HSE06 band edges of the host in our DFT code (6 atoms): 5 s on 16 vCPUs (AMD EPYC).", "HSE06 relaxation of the host's own cell in our DFT code (6 atoms): 10 s on 8 vCPUs (AMD EPYC).", "HSE06 band edges of the host in our DFT code (6 atoms): 11 s on 8 vCPUs (AMD EPYC).", "DD-RSH-CAM single point, with a search for lower states, in our DFT code, 2 runs (78 atoms): 546 to 640 s each on 8 vCPUs (AMD EPYC).", "DD-RSH-CAM relaxation, with a search for lower states, in our DFT code, 13 runs (78 atoms): 270 to 2,276 s each on 8 vCPUs (AMD EPYC).", "DD-RSH-CAM band edges of the host in our DFT code (6 atoms): 10 s on 16 vCPUs (AMD EPYC).", "DD-RSH-CAM relaxation of the host's own cell in our DFT code (6 atoms): 80 s on 8 vCPUs (Intel Xeon).", "DD-RSH-CAM band edges of the host in our DFT code (6 atoms): 14 s on 8 vCPUs (AMD EPYC).", "HSE06 single point of a reference in our DFT code, 2 runs (2 atoms): 24 to 36 s each on 8 vCPUs (AMD EPYC).", "r²SCAN single point, with a search for lower states, in our DFT code, 8 runs (78 atoms): 30 to 98 s each on 8 vCPUs (AMD EPYC, Intel Xeon).", "r²SCAN single point of a reference in our DFT code, 2 runs (2 atoms): 4 to 7 s each on 8 vCPUs (AMD EPYC).", "G₀W₀ of the host in our DFT code (6 atoms): 6 s on 16 vCPUs (AMD EPYC).", "G₀W₀ of a doped supercell in our DFT code, 4 runs (78 atoms): 81 to 260 s each on 16 vCPUs (Intel Xeon)."]}